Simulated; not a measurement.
{"formula": "LaFe2Si", "space_group": "R-3m", "property": "magnetocrystalline anisotropy and orbital moments", "method": {"name": "r²SCAN with spin–orbit coupling, in the projected form, by second variation, summed by tetrahedra", "program": "dft", "known_error": "On 20 ferromagnetic metals in our tests, given their measured structures and orders, it had the measured easy direction for 16 and the anisotropy constant within a factor of two for 10, but another order can reverse its sign. r²SCAN has no unique form for spins that can tilt. On 60 random magnets with small cells, in the DFT code but with smearing, older PAW data and coarser k-meshes, the spin–orbit part in its multicollinear form, which we trust less, differed from the projected form's by a median of 21%, and had the other sign for 6. In the projected form, second variation came within 10% of self-consistent runs for 56 of the 58 of those that had both."}, "notes": ["The anisotropy is for 0 K, and includes the dipolar energy. We haven't tested the orbital moments against measurements.", "The remaining notes are on the crystal's structure and ground state.", "r²SCAN puts the magnetic metals Cr, Fe and Co too low in energy beside many of their compounds, so one that has been made can seem unstable, most of all where that element is among its competing phases.", "r²SCAN can give a metal moments that are too large, or that the real one lacks, and can choose the wrong order."], "values": {"anisotropy_constant_MJ_per_m3": 1.67, "anisotropy_energy_meV_per_magnetic_atom": 0.39, "easy_axis": "c", "direction_is_clear_of_the_k_point_error": true, "orbital_moments_μB": {"spins along c": {"Fe": 0.039, "Si": -0.003}, "spins along a": {"Fe": 0.047, "Si": 0.001}}}, "structure": {"cell": {"a": 4.093, "c": 15.619}, "sites": [["La", "3a", 0, 0, 0], ["Fe", "6c", 0, 0, 0.1847], ["Si", "3b", 0, 0, 0.5]], "relaxed_in": "r²SCAN", "starting_structure": "a calculated one from the Alexandria database"}, "ground_state": {"method": "r²SCAN", "program": "dft", "energy_above_hull_meV_per_atom": 155, "magnetic_order": "antiferromagnetic"}, "notes_on_the_results": {"notes": ["In the calculated order, spins are parallel out to 4.76 Å, and opposed in all of the Fe–Fe pairs at 5.21 Å and in all at 5.72 Å. The real crystal's pattern can be another.", "Spin–orbit coupling is added to the collinear state by second variation. In r²SCAN the spin moments within atomic spheres are Fe ±2.12, Si ±0.05 μB.", "The easy axis is c. Spins at right angles to it, along a, cost 0.395 meV per magnetic atom more, so K = 1.67 MJ/m³, to within about 0.03 from the k-points and how they are summed.", "In meV per magnetic atom, the energy along a less that along c is made of +0.48 from spin–orbit coupling in second variation with smearing, −0.01 from removing the smearing and −0.07 from the dipolar fields between the atoms (without a sample's shape). Half the change in each element's spin–orbit energy is La +0.08, Fe +0.39, Si +0.00. That splits what two elements cause together equally between them, and would add up to the first part if second order were exact.", "Orbital moments are means over a site's atoms, projected on orthogonalised (Löwdin) atomic orbitals, in second variation, and positive where parallel to the atom's spin.", "The dipolar part is summed over the spin density of the run without spin–orbit coupling. It leaves out each atom's field on itself, taking an atom to be all the points that lie nearest to it.", "In its projected form, r²SCAN sees the spin density only along the direction that is being tested, so a tilt of the spins away from that direction has no exchange field.", "The finest k-mesh has 3,136 points. The directions' energies are summed on it by tetrahedra, which have no smearing but converge more slowly with the k-mesh. The density, the spin and orbital moments and the elements' shares have a Gaussian smearing of 0.1 eV. The PAW data and the cutoff, of 561 eV, are the defaults of the DFT code."]}, "run_times": {"this_property": ["r²SCAN single point (8 atoms, 392 k-points, spin-polarised): 22 s on 4 vCPUs (Intel Xeon).", "NumPy and SciPy, dipolar sum over the spin density: 4 s on 4 vCPUs (Intel Xeon).", "r²SCAN single point with force-theorem magnetic anisotropy, continued from the converged state, 2 runs (8 atoms, 392 k-points, spin-polarised): 69 s and 3.9 min (3,136-point k-mesh for the non-self-consistent bands) on 4 vCPUs (Intel Xeon).", "Together these used 22 vCPU-minutes."]}}